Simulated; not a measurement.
{"material": "amorphous Si₆₃Li₂₅Na₁₂ oxide", "nominal_atomic_percent": {"Li": 10.22, "Na": 4.91, "O": 59.1, "Si": 25.77}, "how_its_cells_were_made": "The learned potential PET-MAD-S 1.6 cooled 6 melts of about 100 atoms (starting temperature 3900 to 4300 K) at 110 to 120 K/ps, with its pressure corrected to DFT's, to 45% of their starting temperature, and then to 300 K in a few ps. VASP, in r²SCAN+rVV10 without spin, then relaxed each glass's atoms and volume at 0 K. Springs kept the hot anions from pairing. So fast a quench leaves more disorder than a real glass has, and the composition may really crystallise or unmix.", "cell": "Number 3 of 6. One cell's values scatter about the glass's.", "atoms_in_the_cell": {"Li": 11, "Na": 5, "O": 60, "Si": 26}, "structure": {"method": "A learned potential's quench, last relaxed in r²SCAN+rVV10 by our DFT code.", "cubic_cell_side_angstrom": 10.953, "positions_angstrom": {"Li": [[8.79, 7.05, 7.58], [9.67, 4.12, 7.54], [6.51, 4.89, 6.24], [3.23, 3.41, 4.55], [7.26, 9.22, 2.9], [8.02, 2.25, 0.28], [9.28, 10.18, 10.63], [2.83, 3.79, 6.91], [4.21, 6.07, 0.65], [5.44, 3.4, 2.68], [1.51, 10.13, 10.95]], "Na": [[4.58, 6.51, 8.19], [7.49, 7.07, 10.87], [4.21, 5.71, 3.85], [0.15, 9.23, 5.34], [1.48, 5.09, 9.68]], "O": [[3.67, 8.94, 0.56], [7.01, 7.97, 4.36], [3.55, 3.68, 2.67], [8.96, 9.89, 8.31], [2.87, 5.18, 5.57], [1.57, 6.62, 7.43], [10.36, 5.96, 0.32], [2.66, 10.47, 5.26], [6.73, 10.95, 2.43], [3.34, 9.11, 3.16], [9.0, 6.13, 3.91], [4.72, 8.81, 5.35], [4.9, 1.03, 5.23], [10.84, 0.48, 7.26], [7.62, 2.76, 9.0], [8.95, 2.22, 6.79], [7.96, 5.07, 7.7], [2.72, 2.16, 6.06], [10.88, 4.52, 3.03], [8.74, 10.7, 5.85], [0.24, 7.28, 3.04], [9.25, 7.92, 5.84], [6.91, 2.57, 1.87], [0.37, 8.97, 7.62], [0.46, 1.97, 2.41], [10.41, 4.26, 9.21], [7.2, 1.76, 4.42], [9.98, 8.51, 0.76], [7.04, 0.49, 7.67], [5.78, 4.6, 9.2], [3.92, 0.03, 7.41], [8.08, 4.84, 10.44], [3.03, 0.06, 9.83], [5.25, 7.05, 10.45], [9.13, 8.65, 3.14], [5.2, 0.5, 0.35], [3.22, 6.75, 1.99], [3.92, 4.28, 0.12], [4.51, 2.27, 9.51], [10.6, 1.23, 4.77], [7.88, 0.35, 0.04], [0.05, 10.44, 9.83], [9.02, 1.13, 2.67], [6.37, 9.14, 0.64], [5.77, 6.57, 6.27], [6.85, 8.95, 6.84], [9.21, 7.44, 9.42], [5.07, 9.45, 9.32], [3.02, 1.89, 0.72], [2.23, 7.85, 5.24], [1.46, 3.93, 0.96], [3.29, 4.5, 8.54], [0.38, 5.91, 5.21], [6.37, 2.79, 6.69], [0.0, 10.27, 2.93], [5.34, 3.68, 4.56], [1.33, 8.81, 1.5], [0.91, 7.52, 9.82], [9.85, 3.45, 0.79], [2.83, 8.71, 8.42]], "Si": [[10.71, 8.69, 2.27], [3.26, 9.05, 4.75], [10.34, 7.42, 10.5], [2.99, 3.44, 1.23], [1.39, 7.96, 8.33], [5.87, 2.33, 5.18], [5.05, 8.59, 10.73], [7.49, 2.02, 7.57], [7.87, 10.14, 7.14], [7.38, 4.4, 9.02], [9.79, 0.97, 6.13], [1.83, 6.34, 5.81], [10.56, 10.24, 8.35], [2.85, 8.28, 1.84], [10.51, 0.85, 3.18], [7.45, 1.45, 2.84], [10.62, 5.93, 3.75], [3.47, 0.77, 6.01], [6.08, 8.01, 5.74], [6.6, 10.78, 0.78], [3.96, 1.18, 10.58], [0.16, 3.46, 1.83], [3.71, 10.06, 8.67], [9.72, 4.62, 10.57], [4.35, 3.89, 9.51], [8.66, 7.68, 4.4]]}}, "density": {"method": "The volume that VASP's r²SCAN+rVV10 gave after the learned potential's quench.", "known_error": "It was 4% from the measured density (root mean square) in 45 oxide glasses and dense films.", "g_per_cm3": 2.38}, "thermal_conductivity": {"method": "Calculated by the harmonic theory of Allen and Feldman, in r²SCAN+rVV10 without spin, by our plane-wave PAW DFT code. That relaxed the cell's atoms again at its volume, to 0.003 eV/Å, and found its force constants by perturbation theory, at 500 eV and Γ. They were interpolated to 4×4×4 wavevectors, with the long-ranged forces of the Born charges. A mode's diffusivity sums its couplings to the others by the heat flux, and we gave that sum's delta function a Gaussian's standard deviation of 1.4 meV, which is four spacings of the lower half of the modes. The modes have Bose–Einstein statistics, and the structure is frozen at every temperature. Anharmonicity, the long free paths of sound waves, any electrons' heat and a film's interfaces are left out.", "known_error": "It usually reads low, and it failed its check on films. For about 55 bulk oxide glasses at room temperature, it gave a median 0.8 of the measured value, and 0.65 to 1.1 for eight in ten. About a quarter of those were measured as diffusivities, which we multiplied by our own heat capacities. For 19 oxide and nitride films the median was 0.8 too, but that range was 0.5 to 1.6, and it predicted the changes between one laboratory's films no better than assuming none. In–Zn and In–Ga–Zn oxides read 0.45 to 0.75, and no oxide of Hf or Zr could be checked. Other temperatures are nearly unchecked, and the cold values can be much lower still, as Si₃N₄'s was at 100 K.", "at_300_k_w_per_m_k": 0.919, "along_x_y_and_z_at_300_k_w_per_m_k": [0.973, 0.861, 0.923], "by_temperature_w_per_m_k": {"100 K": 0.448, "150 K": 0.63, "200 K": 0.758, "250 K": 0.85, "300 K": 0.919, "400 K": 1.01, "500 K": 1.07, "600 K": 1.11}}, "dielectric_response": {"method": "Perturbation theory in r²SCAN+rVV10 by our DFT code, on a shifted 2×2×2 mesh, with the ions' part from the harmonic modes at Γ. One soft mode can dominate that part in a cell.", "known_error": "These weren't themselves checked against measurements. In 356 oxide cells both constants were a median 2% above those of a method in VASP, whose static constant erred by about 25% against measured oxides. That one was 1.6 to 1.8 times too high for five of nine films with much La or Zr, and only 0.4 to 0.6 of the four highest measured constants, those of Nb₂O₅, SrTa₂O₆, LaLuO₃ and a bismuth borate.", "electronic_dielectric_constant": 2.3, "static_dielectric_constant": 5.49, "mean_born_charges_e": {"Li": 1.04, "Na": 1.07, "O": -1.62, "Si": 3.09}}, "run_times": ["r²SCAN+rVV10 relaxation, perturbation theory with a field and Allen–Feldman sums in our DFT code (102 atoms): 359 s on 16 vCPUs (AMD EPYC)."]}